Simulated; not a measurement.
{"formula": "ZnGaAlO4", "space_group": "Imma", "property": "point defect", "of": {"defect": "Ga on Zn's site"}, "method": {"name": "r²SCAN supercell at one k-point, searched from several starting structures in PBEsol, corrected for its size, and set against HSE06's band edges", "program": "VASP 6.6.1, with our DFT code for the band edges and the permittivity, and pydefect 0.10.1 for the correction"}, "notes": ["Charges from +1 to −1 were calculated, in a supercell of 84 atoms whose images lie 10.0 Å apart. There, at one mean-value k-point, away from Γ, VASP relaxed eleven defect structures with PBEsol, and then, with r²SCAN, the best at each charge that the defect held. A relaxation stops, often at its first step in the second functional, once it is predicted to gain under 4 meV more in the first or 8 meV in the second, and that gain is counted. One that runs out of steps may have up to 50 meV left. The size correction (after Kumagai and Oba) uses a static permittivity of 9.4 to 9.7 by axis.", "The remaining notes are on the crystal's structure and ground state.", "The gap in r²SCAN is typically 20 to 30% too narrow, by our tests."], "caution": "Some of these results are doubtful; see the notes after them.", "structure": {"cell": {"a": 5.76, "b": 5.835, "c": 8.22}, "sites": [["Zn", "4e", 0, 0.25, 0.6266], ["Ga", "4a", 0, 0, 0], ["Al", "4c", 0.25, 0.25, 0.25], ["O", "8h", 0, 0.0309, 0.2414], ["O", "8i", 0.2298, 0.25, 0.0176]], "relaxed_in": "r²SCAN", "starting_structure": "a calculated one from the Alexandria database"}, "values": {"host_band_gap_eV": 5.1, "stable_charges": [1, 0], "transition_levels": [{"charges": "+1/0", "above_valence_band_eV": 5.05, "below_conduction_band_eV": 0.05, "kind": "shallow donor"}], "formation_energy_with_fermi_level_at_valence_band_top_eV": {"+1": -3.72, "0": 1.33}, "formation_energy_with_fermi_level_in_mid_gap_eV": -1.17, "growth_for_these_energies": {"favours_the_defect": "most", "chemical_potentials_from_elements_at_0_K_eV": {"Ga": -0.18, "Zn": -0.29}, "in_equilibrium_with": ["the phases into which the crystal would decompose, in its place", "solid ZnGa₂O₄ from the Materials Project", "solid GaO from our own calculations", "solid Ga₂O₃ from the Materials Project"]}, "opposite_growth": {"chemical_potentials_from_elements_at_0_K_eV": {"Ga": -3.76, "Zn": -2.17}, "in_equilibrium_with": ["the phases into which the crystal would decompose, in its place", "O₂ gas at 1000 K and 1 bar", "solid ZnGa₂O₄ from the Materials Project", "solid ZnO from the Materials Project"], "adds_to_formation_energy_eV": 1.7}}, "ground_state": {"method": "r²SCAN", "program": "our DFT code", "energy_above_hull_meV_per_atom": 8, "magnetic_order": "none"}, "notes_on_the_results": {"notes": ["Aligned by the mean electrostatic potential, HSE06's valence-band top lies 0.88 eV below r²SCAN's, and its conduction-band bottom 0.29 eV above r²SCAN's, whose gap is 3.93 eV with the supercell's settings. Unless it is said below, a deep level stays put while those edges move, so its depth changes by that edge's shift.", "The level (+1/0) is shallow: no deeper state of its electron was found by a search that began in PBEsol, and a hydrogen-like model with a calculated band mass of 0.32 free-electron masses binds it by roughly 0.047 eV.", "At a charge of +1, it has 4 O at 1.87 Å, where Zn had 4 O at 1.96 Å.", "These energies put the crystal 8 meV per atom above its competing phases of other formulas, which is within the functional's error, so it is taken as level with them, which narrows the chemical potentials' range or fixes them.", "At a charge of −1 the extra electrons spread widely from each of the search's usual starting structures that settled in PBEsol, whose conduction band lies too low. So four distorted starting structures were relaxed again at a k-point where that band lies 0.92 eV higher. The lowest structure that kept those electrons localised was relaxed in r²SCAN at the usual k-point, and kept them there too.", "With the Fermi level at the valence-band top, the formation energy is 7.56 eV at a charge of −1. By these runs that charge is never stable, and in a larger cell the defect may not keep it.", "O₂ is taken as no richer than at 1000 K and 1 bar, and all else is at 0 K. With the Fermi level less than 3.72 eV above the valence-band top its energy is below zero, so it would form until it had pushed the Fermi level back.", "Only the nearest neighbours are listed, so longer bonds may be left out. HSE06 often makes so wide a gap too narrow, by a few tenths of an eV or, in the widest, by over 2 eV, so levels may lie further from one edge or both than is given, and one just inside the true gap may be missed. The edges' error also passes into the formation energies of charged states, and of those with a shallow or localised carrier."], "on_the_method": {"known_error": "This sort of defect wasn't checked systematically, but donors' levels deeper than 0.1 eV were 0.4 eV from measured ones on average, and anion vacancies' 0.6 eV; formation energies were 0.5 eV off for Schottky and Frenkel pairs, nearly all in halides, and a like calculation of neutral oxygen vacancies was 0.8 eV off."}}, "run_times": {"this_property": ["Our DFT code, r²SCAN single point (14 atoms, 4×4×4 k-mesh): 5 s on 4 vCPUs (Intel Xeon 6975P-C).", "Our DFT code, HSE06 single point with band energies (14 atoms, 48 k-points, bands at 2 k-points): 25 s on 16 vCPUs (Intel Xeon).", "Our DFT code, r²SCAN single point with band energies (14 atoms, 5×5×5 k-mesh, bands at 4 k-points): 9 s on 4 vCPUs (Intel Xeon 6975P-C).", "Our DFT code, r²SCAN DFPT Γ-point phonons, permittivity and Born charges with their ground state (14 atoms, 4×4×4 k-mesh, further k-points of its own for the field's response): 63 s on 4 vCPUs (Intel Xeon 6975P-C).", "pydefect, finite-size charge corrections, 17 runs: 2 to 5 s each on 4 vCPUs (AMD EPYC), summing to 48 s.", "Its runs, timed or not, include those on the perfect crystal, and any on an element, but not those behind its hull of competing phases."]}}